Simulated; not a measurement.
{"formula": "Tb2O2(CO3)", "space_group": "Cmcm", "property": "refractive index and optical absorption", "method": {"name": "r²SCAN by independent particles, moved to HSE06's gap, without excitons, local fields, phonons or spin–orbit coupling", "program": "our DFT code", "known_error": "We have no test with 4f electrons held in the core, and in our tests on 54 other crystals with direct gaps over 1.2 eV, it missed the refractive index measured below the gap by 3% on average."}, "notes": ["The 4f electrons of Tb are held in the core, so every transition from or to them is missing, and the real crystal can absorb light below these onsets.", "Coordinates of k are in the reciprocal axes of the conventional cell.", "The remaining notes are on the crystal's structure and ground state.", "Tb is calculated as trivalent, with its 4f electrons held in the core, so their moment and levels are left out. Its PAW file is pslibrary's, regenerated with an added f projector that was set by agreement with VASP.", "Tb's filled 4f level can really lie above the anions' bands, and narrow the gap greatly.", "The gap in r²SCAN is usually too narrow, unless a real 4f level lies inside it."], "structure": {"cell": {"a": 3.782, "b": 6.843, "c": 15.143}, "sites": [["Tb", "8f", 0, 0.165, 0.0936], ["C", "4c", 0, 0.4272, 0.25], ["O", "4c", 0, 0.242, 0.25], ["O", "8f", 0, 0.1636, 0.5577], ["O", "8f", 0, 0.4845, 0.6748]], "relaxed_in": "r²SCAN", "starting_structure": "a calculated one, made by putting other elements into a structure from the Materials Project or the Crystallography Open Database and relaxing it with the learned potential PET-OMat"}, "values": {"refractive_index_at_long_wavelengths": 1.84, "electronic_permittivity": 3.39, "refractive_index_at_589_nm": 1.86, "refractive_index_at_589_nm_by_polarisation": {"along a": 1.8, "along b": 1.9, "along c": 1.89}, "birefringence_at_long_wavelengths": 0.094, "birefringence_at_589_nm": 0.099, "abbe_number": 54, "onset_of_direct_absorption_at_1_per_μm_eV": 6.45, "onset_above_band_gap_eV": 0.5, "onset_of_direct_absorption_at_10_per_μm_eV": 7.19, "direct_absorption_at_589_nm_per_μm": 0, "efficiency_of_an_ideal_solar_cell_0.5_μm_thick_by_direct_absorption_percent": 0.0}, "ground_state": {"method": "r²SCAN", "program": "our DFT code", "energy_above_hull_meV_per_atom": 0, "magnetic_order_without_4f_moments": "none"}, "notes_on_the_results": {"notes": ["Every transition is moved up by 1.16 eV, which makes the least direct gap 5.96 eV, as in HSE06. That is also its band gap.", "The transition across r²SCAN's least direct gap, at a point near k = (0.3, 1, 0), is forbidden or nearly so: its Kane energy 2|p|²/m is under 0.01 eV. The first transition at that point whose mean Kane energy is 1 eV or more lies 1.51 eV higher.", "Direct absorption that is under 1 per μm, but can still matter in a thick piece, begins at the least direct gap of 5.96 eV.", "Some polarisation reaches 1 per μm at 6.40 eV, and at 6.87 eV all of them do, a spread of 0.48 eV. By axis, it is first reached at 6.79 eV along a, 6.87 eV along b and 6.40 eV along c.", "Up to 13 eV, the mean ε₂, smoothed by 0.1 eV, has peaks of 4.9 at 8.8 eV and 5.3 at 10.4 eV.", "The onsets share the error of HSE06's gap. In our tests on crystals other than halides to which it gave 4 to 6 eV, HSE06 missed 14 measured band gaps by 0.4 eV on average, nearly always too narrow, and 28 edges of absorption by as much, either way."]}, "run_times": {"this_property": ["Our DFT code, HSE06 single point with band energies (16 atoms, 30 k-points, bands at 7 k-points): 92 s on 16 vCPUs (Intel Xeon).", "Our DFT code, r²SCAN single point with independent-particle optics (16 atoms, 80 k-points, 20-point k-mesh for the optics, 121 bands, k·p interpolation between the k-points): 56 s on 4 vCPUs (Intel Xeon).", "Our DFT code, r²SCAN single point with independent-particle optics (16 atoms, 80 k-points, 1 k-point for the optics, 49 empty bands): 20 s on 4 vCPUs (Intel Xeon).", "Together these used 30 vCPU-minutes."]}}